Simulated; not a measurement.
{"formula": "Mn3PS8", "space_group": "R-3m", "property": "magnetic ground state among collinear orders", "method": {"name": "r²SCAN+rVV10", "program": "dft", "known_error": "On insulators without a U in our tests, it told rightly whether a magnet has a net moment or is an antiferromagnet in 124 of 135, missed measured ordered moments by 0.4 μB on average, and gave an order to 9 of 22 that really have none. Its competing phases and elements may have used one too. Put on one zero, their energies agreed within 0.13 meV per atom in nine of ten, but about one magnetic run in fifty ended in another state."}, "notes": ["The moments are spins alone, and a site's is that within a sphere whose radius is about 0.4 of its atom's shortest bond.", "A label such as S1 counts that element's sites, in the structure's order.", "Without a U, the gap in r²SCAN+rVV10 of a compound with moments on an open d shell can be several times too narrow."], "caution": "Some of these results are doubtful; see the notes after them.", "structure": {"cell": {"a": 6.658, "c": 17.195}, "sites": [["Mn", "9d", 0.5, 0, 0.5], ["P", "3b", 0, 0, 0.5], ["S", "6c", 0, 0, 0.2434], ["S", "18h", 0.1642, 0.8358, 0.5744]], "relaxed_in": "r²SCAN+rVV10", "starting_structure": "a calculated one from the Alexandria database"}, "values": {"magnetic_order": "antiferromagnetic", "kind_of_order_is_decided_in_this_method": true, "net_moment_μB_per_formula_unit": 0.0, "site_moments_μB": {"Mn": [2.79, -2.79], "P": [0.04, -0.04], "S1": [0.06, -0.06], "S2": [0.08, -0.08]}, "list_of_orders": [{"order": "the ground state's order (spins opposed in none of the Mn–Mn pairs at 3.33 Å and all at 6.06 Å)", "energy_meV_per_magnetic_atom": -2.8}, {"order": "parallel spins", "energy_meV_per_magnetic_atom": 0}, {"order": "spins opposed in 1/3 of the Mn–Mn pairs at 3.33 Å and 2/3 at 6.06 Å", "energy_meV_per_magnetic_atom": 55}, {"order": "spins opposed in 1/3 of the Mn–Mn pairs at 3.33 Å and 1/3 at 6.06 Å", "energy_meV_per_magnetic_atom": 56}]}, "ground_state": {"method": "r²SCAN+rVV10", "program": "dft", "energy_above_hull_meV_per_atom": 29}, "notes_on_the_results": {"notes": ["By their coarse meshes of k-points, the list's energies can be several meV off.", "Spins are parallel out to 5.77 Å, and opposed in all of the Mn–Mn pairs at 6.05 Å and in none at 6.66 Å. The spins form alternating (001) layers, 5.7 Å apart.", "This is the lowest state found from 14 collinear starts. The list's distances and energies, per Mn, are from rougher runs with fewer k-points, on the structure relaxed from parallel spins. With the two compared states relaxed and with the full k-points, this state lies 2.9 meV per Mn below parallel spins. The list leaves out further states, from +56 up. In the list, the states at +55 and +56 are metals."]}}